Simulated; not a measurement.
{"formula": "BaIn4", "space_group": "I4/mmm", "property": "relaxed structure and formation energy", "method": {"name": "r²SCAN", "program": "dft", "known_error": "On alloys and other crystals with few anions or none in our tests, it missed measured formation enthalpies by 0.05 eV per atom and volumes by 1.5% on average."}, "notes": ["A learned potential took the relaxation's first steps, and DFT finished it. No distortion of lower symmetry was looked for, except any that an order of spins or orbitals brings, so the crystal may be unstable against one.", "The hull is built from a list of measured and predicted phases of these elements, in the same method. Most of those were relaxed by a learned potential and then loosely by DFT, which in a few left the potential's cell as it was.", "The states at the Fermi level are averaged over about 0.1 eV.", "A label such as In1 counts that element's sites, in the structure's order.", "The formation energy is relative to bcc Ba and tetragonal In."], "caution": "Some of these results are doubtful; see the notes after them.", "structure": {"cell": {"a": 5.005, "c": 12.104}, "sites": [["Ba", "2a", 0, 0, 0], ["In", "4d", 0, 0.5, 0.25], ["In", "4e", 0, 0, 0.3828]], "relaxed_in": "r²SCAN", "before_relaxation": {"source": "a calculated one from the Materials Project", "space_group": "I4/mmm", "cell": {"a": 5.03, "c": 12.068}, "sites": [["Ba", "2a", 0, 0, 0], ["In", "4d", 0, 0.5, 0.25], ["In", "4e", 0, 0, 0.3822]]}}, "values": {"formation_energy_eV_per_atom": -0.513, "energy_above_hull_meV_per_atom": 0, "cohesive_energy_eV_per_atom": 2.84, "band_gap_eV": 0.0, "states_at_fermi_level_per_eV_per_atom": 0.19, "unenhanced_sommerfeld_coefficient_mJ_per_K2_per_mol_of_atoms": 0.45, "density_g_per_cm3": 6.53, "volume_Å3_per_atom": 30.32, "magnetic_order": "none", "dimensions_of_bonding": 3, "is_polar": false, "nearest_neighbours_Å": {"In–In": 2.84, "Ba–In": 3.81}, "neighbours": {"Ba": "16 In (8 at 3.81 and 8 at 3.93 Å)", "In1": "8 In (4 at 2.97 and 4 at 3.54 Å) and 4 Ba at 3.93 Å [distorted cuboctahedron]", "In2": "5 In (1 at 2.84 and 4 at 2.97 Å) and 4 Ba at 3.81 Å"}, "lowest_mixture_of_other_formulas": [{"formula": "Ba3In11", "space_group": "Immm", "share_of_atoms": 0.84, "formation_energy_eV_per_atom": -0.485, "structure_is_by_analogy": true}, {"formula": "BaIn7", "space_group": "P4/mmm", "share_of_atoms": 0.16, "formation_energy_eV_per_atom": -0.326, "structure_is_by_analogy": true}], "energy_above_that_mixture_meV_per_atom": -54}, "notes_on_the_results": {"notes": ["Learned potentials relaxed some other structures of this formula and put them higher, and DFT didn't calculate them, so one may still be lower. The nearest is in space group C2/m, and is estimated to lie about 45 meV per atom higher.", "The relaxed crystal is itself among the listed phases, one from the Materials Project, and the Materials Project or the COD lists a sample in its space group.", "No moments survive from a start with parallel spins.", "Its electrons could fill whole bands, but these overlap the next by at least 0.86 eV."]}, "run_times": {"relaxation_and_ground_state": ["r²SCAN single point, 4 runs (5 atoms): from 6 s (200 k-points, light settings) to 9 s (576 k-points) on 4 vCPUs, summing to 31 s.", "r²SCAN relaxation (5 atoms, 256 k-points, 5 steps): 32 s on 4 vCPUs (AMD EPYC).", "r²SCAN single point with band energies (5 atoms, 288 k-points, bands at 153 k-points): 15 s on 4 vCPUs (AMD EPYC).", "Together these used 5.2 vCPU-minutes."]}}